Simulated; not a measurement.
{"subject": "A step of wet etching: the Si–O bond of SiH(OSiH₃)₂–OSiH₃, attacked in water by OH⁻, with 3 further water molecules", "context": "The cluster is a free molecule that stands for one site of hydrogen silsesquioxane, with no lattice to hold it. The etchant is met in TMAH, KOH and ammonia baths. Clusters and etchants are crossed systematically, so this needn't be a workable etch, and one step's rate isn't a film's etch rate.", "cluster_smiles": "[SiH3]O[SiH:1](O[SiH3])[O:2][SiH3]", "etchant_smiles": "[OH-:3]", "numbered_atoms": "1 is the centre, 2 leaves it, and 3 or an atom like it attacks. Protons on N, O, S and halogens are free to move, so the names are of the starting forms.", "total_charge": -1, "method": {"search": "A learned potential (OrbMol-v2), with a correction for the solvent that we fitted to DFT, searched at random for the complexes, intermediates and saddles, with protons passing directly or by way of the other molecules. It kept only paths on which the named etchant breaks the named bond, though a water may bind the centre too, and which leave the cluster's other bonds whole. So an attack by another of the molecules, on another bond or on a capping group may be faster. Most of that search ran on a quicker network that we taught to copy the potential, which then refined the lowest. All structures are closed shells, so no path by way of radicals, or of the solid's own electrons and holes, was searched.", "structures_and_vibrations": "B3LYP-D4 in PySCF, in a C-PCM continuum of water with SMD's radii (but at least 2 Å for metals), then converged the lowest candidates, followed each saddle downhill to both its ends by relaxations in short steps, and gave the vibrations, by differences of its forces. Its basis is def2-SVP on H to F, and def2-TZVP on heavier atoms without the main groups' f functions, with diffuse functions on N, chalcogens and halogens. Every structure, vibration and energy here is from DFT or beyond. ", "energies": "Final energies are single points by PySCF, in the def2-TZVPD basis with density fitting, in SMD's continuum of water at 25 °C, with SMD18's radii for Br and I and at least 2 Å for each metal. Elements past Kr have def2's scalar-relativistic core potentials, and there is no other relativity, no spin–orbit coupling and no counterpoise correction. The second continuum is C-PCM, with 1.2 times the van der Waals radii (1.32 Å for H, and at least 2.4 Å for metals) and no surface tensions. The values in a vacuum are on the same structures. There most ions with two or more negative charges don't bind their last electrons, which only the basis holds in. CCSD(T) is a composite estimate of its basis limit in a vacuum, with ωB97M-V's solvation energy added: Hartree–Fock in quadruple zeta, MP2's correlation extrapolated from triple and quadruple zeta (both by PySCF), and Psi4's DLPNO-CCSD(T) less its local MP2 in triple zeta, with its normal cut-offs, but for a tight one on pairs and looser ones on triples. The bases are jun-cc-pV(n+d)Z for H, B to F and Al to Cl, cc-pwCVnZ for the d block, and aug-cc-pwCVnZ less its highest diffuse shell for the heavier p block, with core potentials from Cu on. The d block's outer cores and the heavier p block's d shells are correlated, and other cores are frozen. On 14 small reactions of ours, the local approximation was 0.014 eV (0.6% of their mean size) from canonical CCSD(T) on average, and at most 0.04 eV (3%), and bound every complex a little too weakly.", "charges_and_bond_orders": "Charges, Wiberg's bond orders (both in intrinsic atomic orbitals) and frontier levels are ωB97M-V's in SMD. Atoms are numbered by their lines in that point's own structure, and angles are in degrees.", "free_energies": "A free energy adds to each method's energy the zero-point and thermal terms of a rigid rotor and harmonic oscillator, with Grimme's free-rotor entropy for soft modes, at 1 mol/L. Each state is the lowest arrangement that was found for it, with no symmetry number or entropy of conformers, so values are for one bond. Changes of conformer and of hydrogen bonds, the moves of protons away from an intermediate's centre or within the reactants' and products' complexes, and a metal's uptake of water are all taken to be fast.", "barriers_and_rates": "The barrier is the largest rise in free energy along the path, from the separate reactants, their complex, or any intermediate that is reached before that rise's top. B3LYP-D4, with estimated thermal terms, judges which minima off the path are so reached. But where such a minimum seemed deep enough to raise the barrier, and its way in lay within about 30 kJ/mol of that top, ωB97M-V at 25 °C settles it for all methods. Every method's barrier is along the path that is lowest by ωB97M-V, which needn't be its own lowest. Rates are Eyring's, with no tunnelling or recrossing. The continuum is that of pure water at 25 °C at every temperature, which is a rough stand-in for a hot or concentrated bath, and its own entropy is counted in the energy. Bringing molecules together costs a gas's entropy here, so a barrier from the separate reactants probably grows too fast with temperature, by roughly 15 kJ/mol in 100 K, and these rates give no reliable activation energy."}, "known_errors": "These calculations missed their check against measurements, in every method. On 31 measured rates of molecules in water, ωB97M-V's barriers are 13 kJ/mol (17%) off on average, which is over a hundredfold in rate. It orders 49 of 53 clearly different pairs of molecules' rates rightly, but its differences are about as far off as the measured ones are large. Against 19 etch rates of Si, Ge and their compounds, each taken as one site's barrier, it's 27 kJ/mol (30%) off, and orders only 16 of 21 clear pairs rightly, so it doesn't predict selectivities. Its 22 activation energies are 30 kJ/mol (51%) too low on average. No molecule tested an oxidation, fluoride's attack on Si, or any bond of Si or Ge but Si–O, and nothing tested HfO₂, ZrO₂, a low-k film or any III–V compound but AlN. For Si–O bonds, ωB97M-V's barriers are 13 kJ/mol (19%) too high on average for four methylsiloxanes with H₃O⁺ and OH⁻, but 30 (30%) too low against six etch rates of silica. Water's own path also runs in such a bath, so a barrier above water's doesn't mean that this etchant slows the step. In our own tests, three new searches in place of the one, with an earlier and less thorough way of following them up, moved 102 barriers by 4 kJ/mol (6%) on average, 13 of them by over 10, and by at most 26. Converging and vibrating the structures again in a triple-zeta basis on every atom moved 21 smaller cases' barriers by 1.2 kJ/mol (1.4%) on average, and by at most 4. The forces leave out the grid's response. Adding it, on a finer grid, moved 34 structures' free energies by 0.3 kJ/mol on average (0.4% of a typical barrier), and by at most 3.", "separate_reactants": {"about": "The zero of every level is the cluster alone at 1 mol/L, and the etchant together with its waters at 1 mol/L, each in the continuum.", "cluster": {"centre": "Si3", "centre's_charge": 1.69, "centre's_neighbours": [{"atoms": "Si3–O6", "group": "O(Si), which leaves", "length_ang": 1.628, "bond_order": 0.73, "charge": -1.02, "hydrogen_bonds_accepted": 0}, {"atoms": "Si3–O2", "group": "O(Si)", "length_ang": 1.627, "bond_order": 0.73, "charge": -1.02, "hydrogen_bonds_accepted": 0, "angle_from_the_leaving_atom": 110}, {"atoms": "Si3–O4", "group": "O(Si)", "length_ang": 1.628, "bond_order": 0.73, "charge": -1.02, "hydrogen_bonds_accepted": 0, "angle_from_the_leaving_atom": 110}, {"atoms": "Si3–H11", "group": "H", "length_ang": 1.463, "bond_order": 0.85, "charge": -0.19, "angle_from_the_leaving_atom": 109}], "highest_filled_eV": -10.949, "lowest_empty_eV": 0.882}, "etchant_with_its_waters": {"molecules": "OH⁻ + 3 H₂O", "highest_filled_eV": -9.85}}, "mechanism": "associative: the centre takes a new group, and the bond breaks afterwards", "lowest_path_found": [{"point": "the reactants' complex", "molecules": "Si₄H₁₀O₃ + OH⁻ + 3 H₂O", "free_energy_at_25_C_kJ_per_mol": {"ωB97M-V": 37.8, "PBE0-D3(BJ)": 44.3, "r²SCAN-D4": 36.7, "LC-ωPBE-D3(BJ)": 43.9, "ωB97M-V in C-PCM": 39.7}, "energy_without_thermal_terms_by_ωB97M-V_kJ_per_mol": -30.8, "centre": "Si3", "centre's_charge": 1.69, "centre's_neighbours": [{"atoms": "Si3–O6", "group": "O(Si), which leaves", "length_ang": 1.636, "bond_order": 0.71, "charge": -1.01, "hydrogen_bonds_accepted": 1}, {"atoms": "Si3–O2", "group": "O(Si)", "length_ang": 1.623, "bond_order": 0.74, "charge": -1.01, "hydrogen_bonds_accepted": 0, "angle_from_the_leaving_atom": 111}, {"atoms": "Si3–O4", "group": "O(Si)", "length_ang": 1.621, "bond_order": 0.74, "charge": -1.01, "hydrogen_bonds_accepted": 0, "angle_from_the_leaving_atom": 110}, {"atoms": "Si3–H15", "group": "H", "length_ang": 1.468, "bond_order": 0.84, "charge": -0.21, "angle_from_the_leaving_atom": 108}], "imaginary_modes_counted_as_real_per_cm": ["17i"]}, {"point": "saddle 1", "what": "Between the two ends of its descents, Si3–O10 forms and H25 moves from O10 to O11.", "unstable_mode_per_cm": "791i", "that_mode_mostly_changes": ["O10–H25", "O11–H25"], "free_energy_at_25_C_kJ_per_mol": {"ωB97M-V": 38.7, "PBE0-D3(BJ)": 44.0, "r²SCAN-D4": 32.3, "LC-ωPBE-D3(BJ)": 46.0, "ωB97M-V in C-PCM": 38.2}, "energy_without_thermal_terms_by_ωB97M-V_kJ_per_mol": -24.0, "centre": "Si3", "centre's_charge": 1.67, "centre's_neighbours": [{"atoms": "Si3–O6", "group": "O(Si), which leaves", "length_ang": 1.645, "bond_order": 0.71, "charge": -1.02, "hydrogen_bonds_accepted": 0}, {"atoms": "Si3–O2", "group": "O(Si)", "length_ang": 1.63, "bond_order": 0.72, "charge": -1.01, "hydrogen_bonds_accepted": 0, "angle_from_the_leaving_atom": 106}, {"atoms": "Si3–O4", "group": "O(Si)", "length_ang": 1.631, "bond_order": 0.72, "charge": -1.01, "hydrogen_bonds_accepted": 0, "angle_from_the_leaving_atom": 105}, {"atoms": "Si3–O10", "group": "OH", "length_ang": 2.853, "bond_order": 0.06, "charge": -0.86, "hydrogen_bonds_accepted": 2, "angle_from_the_leaving_atom": 172}, {"atoms": "Si3–H15", "group": "H", "length_ang": 1.459, "bond_order": 0.84, "charge": -0.21, "angle_from_the_leaving_atom": 105}], "other_changing_bonds": [{"atoms": "O10–H25", "length_ang": 1.233, "bond_order": 0.42}, {"atoms": "O11–H25", "length_ang": 1.197, "bond_order": 0.45}], "other_imaginary_modes_counted_as_real_per_cm": ["7i"]}, {"point": "intermediate 1", "what": "an adduct", "molecules": "Si₄H₁₁O₄⁻ + 3 H₂O", "free_energy_at_25_C_kJ_per_mol": {"ωB97M-V": 0.9, "PBE0-D3(BJ)": 8.5, "r²SCAN-D4": 1.8, "LC-ωPBE-D3(BJ)": 8.4, "ωB97M-V in C-PCM": -4.2}, "energy_without_thermal_terms_by_ωB97M-V_kJ_per_mol": -82.7, "centre": "Si3", "centre's_charge": 1.62, "centre's_neighbours": [{"atoms": "Si3–O6", "group": "O(Si), which leaves", "length_ang": 1.783, "bond_order": 0.51, "charge": -1.01, "hydrogen_bonds_accepted": 1}, {"atoms": "Si3–O2", "group": "O(Si)", "length_ang": 1.687, "bond_order": 0.65, "charge": -1.01, "hydrogen_bonds_accepted": 0, "angle_from_the_leaving_atom": 90}, {"atoms": "Si3–O4", "group": "O(Si)", "length_ang": 1.797, "bond_order": 0.51, "charge": -1.04, "hydrogen_bonds_accepted": 0, "angle_from_the_leaving_atom": 179}, {"atoms": "Si3–O10", "group": "OH", "length_ang": 1.696, "bond_order": 0.67, "charge": -0.87, "hydrogen_bonds_accepted": 1, "angle_from_the_leaving_atom": 89}, {"atoms": "Si3–H15", "group": "H", "length_ang": 1.488, "bond_order": 0.79, "charge": -0.26, "angle_from_the_leaving_atom": 89}]}, {"point": "saddle 2", "what": "Between the two ends of its descents, Si3–O6 breaks.", "unstable_mode_per_cm": "113i", "that_mode_mostly_changes": ["Si3–O6"], "free_energy_at_25_C_kJ_per_mol": {"ωB97M-V": 27.1, "PBE0-D3(BJ)": 32.0, "r²SCAN-D4": 22.1, "LC-ωPBE-D3(BJ)": 36.6, "ωB97M-V in C-PCM": 20.8}, "energy_without_thermal_terms_by_ωB97M-V_kJ_per_mol": -54.4, "centre": "Si3", "centre's_charge": 1.64, "centre's_neighbours": [{"atoms": "Si3–O6", "group": "O(Si), which leaves", "length_ang": 2.439, "bond_order": 0.17, "charge": -1.03, "hydrogen_bonds_accepted": 2}, {"atoms": "Si3–O2", "group": "O(Si)", "length_ang": 1.682, "bond_order": 0.64, "charge": -1.03, "hydrogen_bonds_accepted": 0, "angle_from_the_leaving_atom": 175}, {"atoms": "Si3–O4", "group": "O(Si)", "length_ang": 1.649, "bond_order": 0.68, "charge": -1.01, "hydrogen_bonds_accepted": 0, "angle_from_the_leaving_atom": 81}, {"atoms": "Si3–O10", "group": "OH", "length_ang": 1.641, "bond_order": 0.77, "charge": -0.92, "hydrogen_bonds_accepted": 0, "angle_from_the_leaving_atom": 83}, {"atoms": "Si3–H15", "group": "H", "length_ang": 1.463, "bond_order": 0.83, "charge": -0.22, "angle_from_the_leaving_atom": 75}]}, {"point": "the products' complex", "molecules": "Si₃H₇O₃⁻ + SiH₄O + 3 H₂O", "free_energy_at_25_C_kJ_per_mol": {"ωB97M-V": -9.6, "PBE0-D3(BJ)": -10.3, "r²SCAN-D4": -14.0, "LC-ωPBE-D3(BJ)": -6.2, "ωB97M-V in C-PCM": -10.3}, "energy_without_thermal_terms_by_ωB97M-V_kJ_per_mol": -81.1, "centre": "Si3", "centre's_charge": 1.63, "centre's_neighbours": [{"atoms": "Si3–O6", "group": "OH(Si), which leaves", "length_ang": 3.566, "bond_order": 0, "charge": -0.93, "hydrogen_bonds_accepted": 1}, {"atoms": "Si3–O2", "group": "O(Si)", "length_ang": 1.653, "bond_order": 0.69, "charge": -1.02, "hydrogen_bonds_accepted": 0}, {"atoms": "Si3–O4", "group": "O(Si)", "length_ang": 1.654, "bond_order": 0.68, "charge": -1.02, "hydrogen_bonds_accepted": 0}, {"atoms": "Si3–O8", "group": "O", "length_ang": 1.592, "bond_order": 0.92, "charge": -1.02, "hydrogen_bonds_accepted": 3}, {"atoms": "Si3–H15", "group": "H", "length_ang": 1.477, "bond_order": 0.83, "charge": -0.23}], "imaginary_modes_counted_as_real_per_cm": ["26i", "19i"]}], "barrier": {"at_25_C_kJ_per_mol": {"ωB97M-V": 38.7, "PBE0-D3(BJ)": 44.3, "r²SCAN-D4": 36.7, "LC-ωPBE-D3(BJ)": 46.0, "ωB97M-V in C-PCM": 39.7}, "range_over_the_methods_kJ_per_mol": 9.3, "that_range_as_percent_of_ωB97M-V's_barrier": 24, "by_ωB97M-V_it_runs": "from the separate reactants to saddle 1", "its_parts_by_ωB97M-V_kJ_per_mol": {"energy_in_a_vacuum": -75.1, "the_continuum": 51.1, "zero_point_energy": 3.4, "thermal_enthalpy": -2.9, "minus_T_times_entropy": 62.3}, "the_same_rise_by_the_structures'_B3LYP-D4_kJ_per_mol": 48.2}, "rates": [{"celsius": 25, "barrier_by_ωB97M-V_kJ_per_mol": 38.7, "log10_of_the_rate_per_second_with_1_mol_per_L_of_etchant": {"ωB97M-V": 6.0, "PBE0-D3(BJ)": 5.0, "r²SCAN-D4": 6.4, "LC-ωPBE-D3(BJ)": 4.7, "ωB97M-V in C-PCM": 5.8}, "log10_of_the_dilute_rate_constant_from_the_separate_reactants_by_ωB97M-V_L_per_mol_s": 6.0}, {"celsius": 80, "barrier_by_ωB97M-V_kJ_per_mol": 49.7, "log10_of_the_rate_per_second_with_1_mol_per_L_of_etchant": {"ωB97M-V": 5.5, "PBE0-D3(BJ)": 4.7, "r²SCAN-D4": 5.9, "LC-ωPBE-D3(BJ)": 4.4, "ωB97M-V in C-PCM": 5.5}}], "net_reaction": {"about": "That bond's reaction with the neutral reagent, between separate molecules in the continuum with no explicit water, each at 1 mol/L but for water, which is pure. Against eight measured equilibria, ωB97M-V's net reactions are 28 kJ/mol (109%) too favourable for the four in which HF replaces a borate's OH, and 6 (47%) off on average for the rest.", "smiles": "O + [SiH3]O[SiH](O[SiH3])O[SiH3] >> O[SiH3] + O[SiH](O[SiH3])O[SiH3]", "free_energy_at_25_C_kJ_per_mol": {"ωB97M-V": 6.8, "PBE0-D3(BJ)": 8.2, "r²SCAN-D4": 5.9, "LC-ωPBE-D3(BJ)": 9.9, "CCSD(T)": 9.2, "ωB97M-V in C-PCM": 6.9}, "energy_without_thermal_terms_by_ωB97M-V_kJ_per_mol": 21.3}, "starts_in_the_search": 8855, "series": ["Si(OSiH₃)₂R–OSiH₃, in which what changes is the group R on the centre", "Si–OSiH₃, with OSiH₃ or H on the centre, in which what changes is the number of H groups on the centre", "SiH(OSiH₃)₂–OSiH₃ with each etchant"], "structures_ang": {"the separate cluster": ["Si 1.276 -0.475 -2.249", "O 0.045 0.480 -1.705", "Si -1.075 0.769 -0.561", "O -0.399 1.595 0.669", "Si 0.950 1.862 1.581", "O -1.669 -0.642 -0.009", "Si -1.509 -1.902 1.044", "H 1.302 -1.741 -1.478", "H 2.558 0.246 -2.074", "H 1.051 -0.760 -3.684", "H -2.163 1.560 -1.137", "H 2.108 1.162 0.973", "H 0.714 1.347 2.949", "H 1.207 3.319 1.628", "H -1.102 -3.111 0.291", "H -2.815 -2.134 1.702", "H -0.480 -1.574 2.061"], "the reactants' complex": ["Si 1.090 1.530 -2.897", "O 0.025 2.149 -1.805", "Si -0.758 2.102 -0.384", "O 0.251 1.930 0.872", "Si 1.646 1.335 1.518", "O -1.871 0.904 -0.371", "Si -2.622 -0.193 -1.357", "O 0.731 -0.792 -0.753", "O 1.935 -3.106 2.520", "O -0.154 -2.312 1.195", "O -1.802 -0.582 2.264", "H 0.518 0.349 -3.580", "H 2.373 1.181 -2.249", "H 1.332 2.595 -3.901", "H -1.461 3.379 -0.214", "H 1.416 0.023 2.154", "H 2.076 2.302 2.558", "H 2.705 1.237 0.489", "H -4.075 0.101 -1.347", "H -2.394 -1.558 -0.840", "H -2.101 -0.074 -2.738", "H 1.662 -1.029 -0.852", "H 1.711 -3.006 3.456", "H 1.098 -2.809 2.016", "H -0.646 -3.065 0.839", "H 0.390 -1.396 -0.014", "H -1.899 0.075 1.557", "H -1.175 -1.273 1.862"], "saddle 1": ["Si 2.269 1.697 -0.339", "O 1.838 0.171 0.101", "Si 0.614 -0.894 0.255", "O 0.012 -1.336 -1.195", "Si -0.535 -0.769 -2.641", "O 1.292 -2.261 0.870", "Si 2.088 -3.614 0.376", "O -3.150 0.203 0.021", "O -2.764 0.988 2.752", "O -0.816 1.446 -0.533", "O -1.061 2.620 1.577", "H 3.751 1.738 -0.253", "H 1.723 2.708 0.593", "H 1.877 2.007 -1.732", "H -0.392 -0.485 1.230", "H 0.260 0.384 -3.116", "H -0.363 -1.886 -3.605", "H -1.972 -0.423 -2.589", "H 3.233 -3.253 -0.498", "H 2.586 -4.315 1.582", "H 1.171 -4.507 -0.373", "H -2.306 0.638 -0.285", "H -2.065 1.611 2.373", "H -3.146 0.382 0.984", "H -0.904 2.072 0.525", "H -0.791 2.091 -1.252", "H -0.185 2.697 1.981", "H -2.263 0.287 3.194"], "intermediate 1": ["Si 2.889 1.632 -0.220", "O 1.657 0.595 -0.544", "Si 0.581 -0.217 0.470", "O 1.441 0.412 1.917", "Si 2.294 -0.317 3.092", "O -0.293 -0.838 -0.955", "Si -0.194 -0.373 -2.520", "O -2.803 1.604 -0.598", "O -2.246 -2.602 -0.403", "O -0.827 0.598 0.951", "O -4.183 -0.746 -1.262", "H 2.433 2.856 0.484", "H 3.445 2.040 -1.537", "H 3.982 0.999 0.560", "H 0.835 -1.619 0.901", "H 3.281 -1.295 2.553", "H 1.419 -1.058 4.045", "H 3.042 0.710 3.863", "H -1.275 -1.078 -3.260", "H 1.097 -0.747 -3.156", "H -0.401 1.087 -2.710", "H -2.047 1.255 -0.059", "H -2.278 -2.707 0.559", "H -1.490 -1.978 -0.568", "H -2.390 2.043 -1.357", "H -0.694 1.089 1.774", "H -3.558 -1.440 -0.956", "H -3.716 0.096 -1.062"], "saddle 2": ["Si 0.322 3.593 1.543", "O 0.962 2.117 1.229", "Si 0.473 0.668 0.528", "O -0.099 -0.157 1.837", "Si 0.045 -0.102 3.473", "O -0.018 -1.463 -0.551", "Si 0.164 -2.769 0.378", "O 1.289 -1.172 -2.788", "O -0.855 -0.456 -4.313", "O -0.686 1.231 -0.488", "O -2.168 -0.697 -1.808", "H -1.062 3.484 2.071", "H 1.172 4.260 2.559", "H 0.294 4.431 0.317", "H 1.753 0.197 -0.002", "H -0.687 -1.263 4.028", "H -0.540 1.151 4.013", "H 1.471 -0.178 3.877", "H -0.998 -3.032 1.279", "H 0.323 -4.008 -0.450", "H 1.376 -2.712 1.252", "H 1.945 -0.474 -2.641", "H -0.017 -0.661 -3.821", "H -0.774 0.475 -4.568", "H 0.827 -1.292 -1.894", "H -1.252 0.594 -0.984", "H -1.409 -1.162 -1.343", "H -1.851 -0.603 -2.732"], "the products' complex": ["Si 2.275 1.417 -0.732", "O 2.124 0.145 0.301", "Si 1.012 -0.892 0.951", "O 0.727 -2.041 -0.204", "Si 1.401 -2.747 -1.527", "O -1.982 0.337 -0.547", "Si -2.011 -0.634 -1.876", "O -0.341 -0.158 1.357", "O -1.991 -1.135 3.219", "O -0.256 2.386 2.171", "O -1.435 3.081 -0.287", "H 2.233 2.691 0.025", "H 1.185 1.409 -1.737", "H 3.582 1.302 -1.421", "H 1.689 -1.553 2.085", "H 0.336 -3.451 -2.276", "H 2.030 -1.723 -2.398", "H 2.438 -3.725 -1.111", "H -0.722 -0.604 -2.615", "H -3.080 -0.117 -2.764", "H -2.310 -2.045 -1.521", "H -1.333 0.117 0.215", "H -1.361 -0.771 2.536", "H -1.971 -0.488 3.939", "H 0.675 2.642 2.241", "H -0.241 1.423 1.903", "H -0.989 2.974 0.583", "H -1.685 2.160 -0.512"]}, "run_times": ["search by a learned potential (OrbMol-v2) plus a model of solvation (28 atoms): 654 s on 32 vCPUs (AMD EPYC).", "convergence of saddles, with the descents to their ends, by B3LYP-D4 in C-PCM water, in PySCF, 2 runs (28 atoms): 687 to 759 s each on 8 vCPUs (AMD EPYC, Intel Xeon).", "relaxation of the lowest candidates by B3LYP-D4 in C-PCM water, in PySCF, 4 runs (17 to 28 atoms): 175 to 727 s each on 8 vCPUs (AMD EPYC).", "vibrations by B3LYP-D4 in C-PCM water, in PySCF, 5 runs (28 atoms): 524 to 748 s each on 32 vCPUs (AMD EPYC, Intel Xeon).", "search by a learned potential (OrbMol-v2) plus a model of solvation, 3 runs (11 to 17 atoms): 121 to 298 s each on 16 vCPUs (AMD EPYC).", "vibrations by B3LYP-D4 in C-PCM water, in PySCF, 2 runs (14 to 17 atoms): 137 to 191 s each on 16 vCPUs (AMD EPYC).", "relaxation of the lowest candidates by B3LYP-D4 in C-PCM water, in PySCF, 4 runs (3 to 14 atoms): 17 to 184 s each on 4 vCPUs (AMD EPYC).", "vibrations by B3LYP-D4 in C-PCM water, in PySCF, 3 runs (3 to 11 atoms): 7 to 101 s each on 4 vCPUs (AMD EPYC).", "search by a learned potential (OrbMol-v2) plus a model of solvation, 2 runs (3 to 6 atoms): 10 to 18 s each on 4 vCPUs (AMD EPYC).", "def2-TZVPD single points in PySCF, in four functionals in SMD water, and in ωB97M-V also in C-PCM and a vacuum, 10 runs (3 to 28 atoms): 18 to 1,081 s each on 4 vCPUs (AMD EPYC, Intel Xeon)."]}